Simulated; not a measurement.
{"formula": "Pr5Bi3", "space_group": "P6_3/mcm", "property": "orbital make-up of the electronic states", "method": {"name": "r²SCAN+rVV10, with Löwdin's projections of the states", "program": "our DFT code", "known_error": "In our tests on 61 crystals, our DFT code and VASP agreed within 0.05 eV on a centre and 1 point on a share nine times in ten, but another choice of orbitals often changes a share by 10 to 60% of itself, and typically moves a centre by 0.1 eV, or by 0.3 for an early metal's d and 0.7 for a metal's p."}, "notes": ["Our DFT code projects the states on free atoms' orbitals, made orthogonal by Löwdin's method, and our own script averages over energy, so counts and shares are approximate.", "A shell's centre is the mean energy of the middle 80% of its filled states, over all its element's atoms, and its marks are the means around their 10% and 90% points. Its count includes its share of the bonds, so a formally empty shell has one too.", "Energies are from the Fermi level, and states are counted down to −17 eV. A shell may have gaps between its marks, so its centre is a mean and needn't be a level. Weight in a distant band can pull a mark far out, and the centre too.", "Densities of states are of both spins, and are converged to about 5%, except beside narrow peaks and in dips. Those at the Fermi level are averaged over about 0.1 eV, so beside a steep edge they take in its tail.", "The rest of the states lies in shells that aren't named, such as most elements' outer s, or in no orbital, as between the atoms. Most metals' empty p shells aren't projected on, so their neighbours' counts and shares take in part of that weight.", "The d shell of Pr is wide enough to take in part of the neighbours' states, so its weight in the filled states and at the Fermi level can be too high.", "These states are calculated without spin–orbit coupling, which would split Bi 6p.", "The remaining notes are on the crystal's structure and ground state.", "Pr is calculated as trivalent, with its 4f electrons held in the core, so their moment and levels are left out. Its PAW file is pslibrary's, regenerated with an added f projector that was set by agreement with VASP.", "The ground state's values with spin–orbit coupling are our DFT code's without it, plus the changes that VASP finds in r²SCAN, since our DFT code can't add it with our PAW files that hold 4f electrons in the core."], "caution": "The crystal's structure or ground state is in some doubt; see the notes after the results.", "structure": {"cell": {"a": 9.537, "c": 6.592}, "sites": [["Pr", "4d", "1/3", "2/3", 0], ["Pr", "6g", 0.2496, 0, 0.25], ["Bi", "6g", 0.6145, 0, 0.25]], "relaxed_in": "r²SCAN+rVV10", "starting_structure": "a calculated one from the Materials Project"}, "values": {"filled_shells": {"Pr 5d": {"electrons_per_atom": 2.2, "centre_eV": -1.56, "lower_mark_eV": null, "upper_mark_eV": -0.2}, "Bi 6s": {"electrons_per_atom": 1.6, "centre_eV": -11.02, "lower_mark_eV": -11.3, "upper_mark_eV": -10.5}, "Bi 6p": {"electrons_per_atom": 3.6, "centre_eV": -2.61, "lower_mark_eV": -3.8, "upper_mark_eV": -1.6}}, "states_at_the_fermi_level_per_eV_per_atom": 0.83, "mean_states_per_eV_per_atom_in_ranges_from_the_fermi_level": {"−1.5 to 0 eV": 0.53, "−0.3 to 0 eV": 0.94, "0 to 0.3 eV": 0.6, "0 to 1.5 eV": 0.79}, "shares_at_the_fermi_level_percent": {"Pr 5d": 91, "Bi 6p": 4, "the rest": 5}, "states_at_the_fermi_level_per_eV_per_atom_of_its_element": {"Pr 5d": 1.2, "Bi 6s": 0.006, "Bi 6p": 0.085}}, "ground_state": {"method": "r²SCAN+rVV10", "program": "our DFT code", "energy_above_hull_meV_per_atom": 0, "magnetic_order_without_4f_moments": "none"}, "notes_on_the_results": {"notes": ["Part of Pr 5d lies far down, among the s bands, which pull its lower mark down to −5.3 eV, so that isn't given as a value.", "Within 1.5 eV of the Fermi level the density of states, per eV and atom and averaged over about 0.1 eV, is highest (1.49) at +1.00 eV. It stays above half of that from +0.78 to +1.38 eV. Within 1.5 eV of the Fermi level it is lowest (0.022) at −1.00 eV.", "The remaining notes are on the crystal's structure and ground state.", "Learned potentials relaxed some other structures of this formula and put them higher, and DFT didn't calculate them, so one may still be lower."]}, "run_times": {"this_property": ["Our DFT code, r²SCAN+rVV10 single point with density of states (16 atoms, 150 k-points, 640-point k-mesh for the density of states): 52 s on 16 vCPUs (AMD EPYC)."]}}